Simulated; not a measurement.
{"property": "migration barrier of a dopant or an impurity", "host": "Ru", "host_structure": "hcp", "guest": "B", "defect": "interstitial B", "definition": "The highest point of the lowest path that was found on which the guest can travel without end in at least one direction, counted from the defect's lowest form (a form is a relaxed local minimum). As for diffusion in equilibrium, the path needn't pass through that form, though a guest that starts there has to get out of it first. The guest may take a host atom's site while that atom stays beside it (within 3.3 Å for the lowest form, unless the path has a lower one, and about 4.7 Å on the way). It leaves out the energy to form the defect, and any trapping at others.", "method": "Plane-wave PAW DFT in our DFT code, on the host's r²SCAN lattice, with the supercell fixed and all atoms free. Forms were relaxed from many starts and joined by climbing-image elastic bands, in r²SCAN at 420 eV, in 96 sites with 2×2×2 k-points. In all it took 8 relaxations and 8 bands in r²SCAN. r²SCAN's barrier is from single points on the deciding structures, at 520 eV with 4×4×4 k-points. It has no spin polarisation. There is no zero-point, thermal, spin–orbit or added dispersion term.", "known_errors": "r²SCAN missed 13 measured barriers of H, C, N and O in elemental metals by 0.18 eV on average (at worst 0.60 too high). No compound was checked. The search can miss a lower form or path. A second one, with other random starts and twice the effort, moved 3 of 97 barriers by over 0.1 eV. VASP, on the same structures, came within 0.02 eV of 18 r²SCAN barriers of closed-shell defects in hosts with a gap, on average, and 0.11 at worst.", "migration_barrier_eV": {"r2SCAN": 1.75}, "r2SCAN_barrier_is_for_travel": "along [0 0 1]", "directions": {"about": "These are r²SCAN's as relaxed, and those by extent count from form A. Directions and planes are in the conventional cell, and stand for their equivalents, which together may span more dimensions than one path does. All but the lowest had a lighter search, and so are upper bounds.", "r2SCAN_barriers_by_extent_of_travel_eV": {"along [0 0 1]": 1.63, "in all three dimensions": 1.87}}, "path": {"about": "Structures and energies here are r²SCAN's as relaxed, before the final single points, and energies count from form A. A letter stands for all of a form's copies by symmetry, and a hop may be taken either way. Up to five of the lowest forms are listed, with those on the path. Other atoms than those named may lie well off their sites.", "forms": {"A": {"r2SCAN_energy_eV": 0.0, "is": "B between the sites. Nearest to the guest are 6 Ru at 2.02 Å."}, "B": {"r2SCAN_energy_eV": 1.83, "is": "B between the sites. Nearest to the guest are 5 Ru at 1.88 to 2.22 Å."}}, "hops": [{"hop": 1, "between": ["A", "A"], "largest_moves": "B by 2.1 Å", "r2SCAN_energies_along_it_eV": [0.0, 0.75, 1.63, 1.22, 0.32, 0.0], "is_the_highest": true}], "a_sequence_of_hops_that_repeats": [1], "at_the_highest_saddle": "Nearest to the guest are 3 Ru at 1.87 Å."}, "r2SCAN_as_relaxed_by_sites_in_the_supercell_eV": {"96": 1.63}, "structures": {"about": "The cells are the host's r²SCAN ones. The atoms are those within 4.5 Å of the guest, in Å from it, as r²SCAN relaxed them. The saddle needn't lie beside the lowest form.", "space_group": "P6_3/mmc (194)", "conventional_cell_ang": [[2.704, 0.0, 0.0], [-1.352, 2.342, 0.0], [0.0, 0.0, 4.261]], "supercell_ang": [[10.817, 0.0, 0.0], [-5.408, 9.368, 0.0], [0.0, 0.0, 12.784]], "lowest_form": ["B 0.00 0.00 0.00", "Ru 0.00 -1.67 1.13", "Ru 1.45 0.84 1.13", "Ru -1.45 -0.83 -1.13", "Ru 0.00 1.67 -1.13", "Ru -1.45 0.84 1.13", "Ru 1.45 -0.84 -1.13", "Ru 2.72 -1.57 1.08", "Ru -2.72 1.57 -1.08", "Ru -2.73 -1.57 1.08", "Ru 0.00 -3.15 -1.08", "Ru 0.00 3.15 1.08", "Ru 2.73 1.57 -1.08", "Ru -1.36 -0.79 3.21", "Ru 0.00 1.57 3.21", "Ru 0.00 -1.57 -3.21", "Ru 1.36 0.79 -3.21", "Ru 1.37 -0.79 3.21", "Ru -1.37 0.79 -3.22", "Ru 1.34 -3.90 1.06", "Ru 4.05 0.79 1.06", "Ru -4.05 -0.79 -1.07", "Ru -1.34 3.90 -1.07", "Ru -1.35 -3.90 1.06", "Ru -2.71 -3.12 -1.07", "Ru 2.71 -3.12 -1.07", "Ru 4.05 -0.78 -1.07", "Ru 2.71 3.12 1.06", "Ru -4.06 0.79 1.06", "Ru -2.71 3.12 1.06", "Ru 1.35 3.90 -1.07"], "highest_saddle": ["B 0.00 0.00 0.00", "Ru -1.62 0.94 0.00", "Ru 1.62 0.93 0.00", "Ru 0.00 -1.87 0.00", "Ru 0.01 1.56 -2.11", "Ru 0.01 1.56 2.11", "Ru -1.35 -0.79 -2.11", "Ru -1.35 -0.79 2.11", "Ru 1.36 -0.79 -2.11", "Ru 1.36 -0.79 2.11", "Ru 0.00 3.16 0.00", "Ru 2.74 -1.58 0.00", "Ru -2.74 -1.58 0.00", "Ru -2.73 1.57 -2.17", "Ru -2.73 1.57 2.17", "Ru 2.74 1.57 -2.17", "Ru 2.74 1.57 2.17", "Ru 0.01 -3.16 -2.17", "Ru 0.01 -3.16 2.17", "Ru 2.72 3.17 0.00", "Ru -1.38 -3.94 0.00", "Ru 4.11 0.78 0.00", "Ru 1.38 -3.95 0.00", "Ru -2.73 3.17 0.00", "Ru -4.11 0.78 0.00"]}, "warnings_in_any_run_including_those_set_aside": {"cutoff_below_recommended": "The cutoff of 420 eV is below the recommended 500 eV.", "neb_end_point": "The last end point has a residual force of 0.133 eV/Å, so the barrier from this end point is underestimated."}, "run_times": ["a stretch of the search, which is many r²SCAN relaxations and elastic bands, in our DFT code (97 atoms): 6,748 s on 16 vCPUs (AMD EPYC).", "r²SCAN single point, at the higher cutoff and on the finer mesh, in our DFT code, 2 runs (97 atoms): 244 to 290 s each on 16 vCPUs (AMD EPYC)."]}